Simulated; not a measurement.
{"material": "Ta on CdTe(110)", "family": "semiconductors under one contact", "design": {"semiconductor": "CdTe", "face": "(110)", "contact": "Ta"}, "name": "Ta on CdTe(110)", "semiconductor": "CdTe", "semiconductor_face": "(110)", "contact": "Ta", "contact_structure": "bcc", "contact_space_group": "Im-3m", "spin": "none, so any magnetic order is left out", "terminating_element": null, "segregated_element": null, "method": "Periodic cells of alternating semiconductor and contact, each with two interfaces and its own orientation of the contact, which takes the strain. The learned potential PET-MAD chose each cell's endings and arrangement. Our DFT code then relaxed all but the semiconductor's middle in r²SCAN (PAW, 480 eV). A barrier joins r²SCAN's Fermi level to the bulk's HSE06 band edges through the electrostatic potential in that middle, with spin–orbit coupling in the valence edge. It and the interface energy are means of the cell's two interfaces. The interface energy is against the bulk semiconductor and the strained contact, whose strain energy is the learned potential's, at the chemical potentials given, and against the pure element for any added atoms. A relaxation has settled once its forces are under 0.12 eV/Å and the next step promises under 0.03 eV, or once they are under 0.35 eV/Å and two steps have gained under 0.03 eV.", "check_against_measurements": {"summary": "The calculated electron barriers were compared with 84 published values, for cleanly laid metals and a few silicides on 16 semiconductors, and their difference between two semiconductors under one contact was 0.42 eV off (root mean square), or 0.38 eV without two partly finished cases. Diamond, SiC, GaN and ZnO were then set aside, as their barriers had been 0.6 to 1.2 eV off in separate checks of changing the contact, and on the other eleven it was 0.30 eV off, against 0.58 eV for predicting none, with barriers that were 0.16 eV too low on average, and nearly 0.4 eV on ZnS, ZnTe and CdTe. The difference between two contacts on one III–V crystal was worse than predicting none, and so was that between two nitrides or other such compounds on Si or Ge. On Ge, counting a later comparison, six of the seven contacts that were calculated under 0.35 eV measure 0.49 to 0.60. The ordered alloys, InAs, GaSb, AlSb, AlP, BP, BAs, BeTe, CdSe, the polar faces of CdS, compound contacts on any of these but Si and Ge, hole barriers, interface energies and the effect of changing the face are unchecked.", "properties": {"electron barrier": {"bar": "missed, with an error in a change of 0.42 eV, against a bar of 0.40 and 1.50 for predicting no change, once two partly finished cases are counted", "least_change_taken_as_resolved": "0.45 eV"}}, "failed": {"a barrier's change between two contacts on one III–V crystal": "an error in a change of 0.22 eV, against a bar of 0.40 and 0.17 for predicting no change", "a barrier's change between two nitrides or other such compounds on Si or Ge": "an error in a change of 0.36 eV, against a bar of 0.40 and 0.26 for predicting no change"}}, "notes": ["every interface is clean and at 0 K; the search lets the outer 3 to 4 Å of each crystal mix, which for a reactive metal can take up most or all of the contact, as that may be only 11 Å thick", "the search is short and can miss the lowest arrangement, and the barriers have no image lowering or band bending", "the k-mesh is shifted to leave out the zone's centre, so states at a band's very edge aren't sampled; a negative barrier means that the Fermi level lies in the band, and its size is rough", "VASP supplied the band edges' small steps from the k-mesh to the true extrema, and the spin–orbit shift"], "caution": "Some of these results are doubtful; see the notes after them.", "electron_barrier_eV": -0.16, "hole_barrier_eV": 1.4, "hse06_band_gap_eV": 1.24, "interface_energy_J_per_m2": 0.95, "values_are": "means over the cells", "cells_without_a_result": 0, "barrier_standard_error_eV": 0.08, "barrier_standard_error_is": "from the difference between a cell's two interfaces", "chemical_potentials_against_the_elements_eV": {"Cd": -0.57, "Te": -0.57, "Ta": 0.0}, "cells": [{"contact_face": "(110)", "contact_strains_percent": [-0.7, -0.7], "area_angstrom2": 91.3, "formula": "Cd32Ta72Te38", "electron_barrier_eV": -0.24, "hole_barrier_eV": 1.48, "interface_energy_J_per_m2": 0.89, "rough_electron_barriers_at_the_semiconductors_upper_and_lower_faces_from_the_field_in_its_middle_eV": [-0.31, -0.17], "k_mesh": [4, 2, 1], "largest_force_eV_per_angstrom": 0.072, "relaxation_settled": true, "thickest_mixed_layer_angstrom": 0.0, "contact_atoms": 72, "contact_atoms_over_3.6_angstrom_from_the_semiconductors": 48, "structure_from_the_learned_potential": {"lattice_angstrom": [[4.639, 6.561, 0.0], [-9.278, 6.561, 0.0], [-0.312, 0.844, 40.478]], "species": ["Ta", "Ta", "Ta", "Ta", "Ta", "Ta", "Ta", "Ta", "Ta", "Ta", "Ta", "Ta", "Ta", "Ta", "Ta", "Ta", "Ta", "Ta", "Ta", "Ta", "Ta", "Ta", "Ta", "Ta", "Te", "Te", "Te", "Te", "Te", "Cd", "Cd", "Te", "Te", "Te", "Cd", "Cd", "Cd", "Te", "Te", "Te", "Cd", "Cd", "Cd", "Te", "Te", "Te", "Cd", "Cd", "Cd", "Te", "Te", "Te", "Cd", "Cd", "Cd", "Te", "Te", "Te", "Cd", "Cd", "Cd", "Te", "Te", "Te", "Cd", "Cd", "Cd", "Te", "Te", "Te", "Cd", "Cd", "Cd", "Te", "Te", "Te", "Cd", "Cd", "Cd", "Cd", "Cd", "Te", "Te", "Cd", "Te", "Cd", "Te", "Cd", "Te", "Cd", "Te", "Te", "Te", "Te", "Ta", "Ta", "Ta", "Ta", "Ta", "Ta", "Ta", "Ta", "Ta", "Ta", "Ta", "Ta", "Ta", "Ta", "Ta", "Ta", "Ta", "Ta", "Ta", "Ta", "Ta", "Ta", "Ta", "Ta", "Ta", "Ta", "Ta", "Ta", "Ta", "Ta", "Ta", "Ta", "Ta", "Ta", "Ta", "Ta", "Ta", "Ta", "Ta", "Ta", "Ta", "Ta", "Ta", "Ta", "Ta", "Ta", "Ta", "Ta"], "cartesian_positions_angstrom": [[-7.059, 7.626, -16.75], [-0.967, 9.749, -16.74], [-4.022, 8.681, -16.678], [1.379, 8.123, -16.669], [3.735, 6.524, -16.674], [-1.727, 7.012, -16.655], [-0.144, 2.683, -16.675], [0.622, 5.404, -16.666], [-2.508, 4.279, -16.676], [-6.308, 10.36, -16.64], [-3.244, 11.426, -16.633], [-4.794, 5.94, -16.634], [-8.514, 7.16, -14.52], [-4.16, 3.659, -14.472], [-5.604, 8.189, -14.394], [-0.173, 7.496, -14.355], [-2.447, 9.18, -14.411], [1.41, 3.326, -14.368], [-1.703, 2.13, -14.353], [-0.968, 4.808, -14.34], [2.212, 6.008, -14.319], [-3.252, 6.431, -14.283], [-4.777, 10.929, -14.239], [-6.362, 5.395, -14.264], [3.935, 6.813, -12.265], [-2.62, 3.974, -12.26], [0.59, 5.481, -12.129], [-5.019, 6.647, -12.105], [-3.014, 10.636, -12.042], [-6.218, 9.587, -11.878], [-1.912, 7.837, -11.898], [-2.46, 1.843, -9.326], [-6.961, 8.551, -9.309], [-2.196, 7.871, -9.125], [0.276, 6.436, -9.049], [-4.787, 6.743, -9.08], [-0.077, 0.442, -9.16], [-4.715, 4.924, -6.974], [-4.564, 11.594, -7.096], [-0.018, 4.795, -6.855], [-2.342, 9.816, -6.978], [-6.858, 9.957, -6.831], [-2.416, 3.241, -6.933], [-2.32, 8.201, -4.639], [-6.959, 8.201, -4.639], [-2.32, 1.64, -4.639], [-4.639, 6.561, -4.639], [-9.278, 6.561, -4.639], [0.0, 6.561, -4.639], [-4.639, 4.92, -2.32], [-4.639, 11.481, -2.32], [0.0, 4.92, -2.32], [-2.32, 9.841, -2.32], [-6.959, 9.841, -2.32], [-2.32, 3.28, -2.32], [-2.32, 8.201, 0.0], [-6.959, 8.201, 0.0], [-2.32, 1.64, 0.0], [-4.639, 6.561, 0.0], [-9.278, 6.561, 0.0], [0.0, 6.561, 0.0], [-4.639, 4.92, 2.32], [-4.639, 11.481, 2.32], [0.0, 4.92, 2.32], [-2.32, 9.841, 2.32], [-6.959, 9.841, 2.32], [-2.32, 3.28, 2.32], [-2.32, 8.201, 4.639], [-6.959, 8.201, 4.639], [-2.32, 1.64, 4.639], [-4.639, 6.561, 4.639], [-9.278, 6.561, 4.639], [0.0, 6.561, 4.639], [-4.746, 4.74, 6.846], [-4.576, 11.63, 7.091], [0.032, 4.914, 6.981], [-2.481, 9.752, 6.976], [-6.856, 9.971, 6.827], [-2.296, 3.34, 6.872], [0.163, 0.412, 9.21], [-4.788, 6.388, 9.023], [2.269, 8.25, 9.188], [-2.45, 7.945, 9.184], [-0.011, 6.483, 9.315], [-6.693, 8.457, 9.241], [-2.238, 2.488, 11.889], [-0.96, 4.998, 11.885], [-3.474, 8.019, 11.87], [-4.656, 5.329, 11.89], [-6.159, 9.469, 11.923], [-3.32, 10.948, 11.977], [2.293, 5.838, 12.093], [0.542, 1.262, 12.298], [-0.463, 8.427, 12.346], [-2.784, 5.129, 14.132], [-1.288, 10.659, 14.145], [0.296, 6.177, 14.193], [-5.047, 6.816, 14.28], [-0.46, 3.447, 14.288], [-4.342, 9.556, 14.322], [3.354, 7.304, 14.332], [-3.568, 12.323, 14.394], [2.634, 4.573, 14.516], [-7.317, 8.46, 14.515], [-2.067, 7.846, 14.523], [1.101, 8.997, 14.538], [-4.338, 4.593, 16.589], [-1.251, 5.693, 16.603], [-2.767, 10.082, 16.641], [1.83, 6.772, 16.673], [-6.625, 6.26, 16.666], [0.304, 1.31, 16.702], [1.053, 4.035, 16.702], [-1.981, 2.975, 16.696], [-3.584, 7.313, 16.7], [-0.483, 8.424, 16.687], [-5.081, 11.729, 16.734], [-5.829, 9.006, 16.76], [-1.232, 10.622, 19.035], [-2.007, 7.875, 19.052], [-2.787, 5.138, 19.029], [-3.543, 12.264, 19.057], [-4.306, 9.532, 19.08], [-5.094, 6.786, 19.041], [3.393, 7.336, 19.074], [2.63, 4.61, 19.071], [-7.42, 8.43, 19.092], [1.07, 8.966, 19.048], [0.298, 6.23, 19.055], [-0.471, 3.507, 19.05], [-2.786, 10.063, 21.424], [-3.561, 7.316, 21.425], [-4.333, 4.59, 21.407], [-5.088, 11.728, 21.439], [-5.858, 8.988, 21.432], [-6.641, 6.244, 21.426], [1.855, 6.791, 21.438], [1.088, 4.071, 21.428], [0.311, 1.331, 21.424], [-0.472, 8.411, 21.422], [-1.245, 5.686, 21.43], [-2.018, 2.96, 21.421]]}, "structure_relaxed_in_r2scan": {"lattice_angstrom": [[4.639, 6.561, 0.0], [-9.278, 6.561, 0.0], [-0.311, 0.84, 40.461]], "species": ["Ta", "Ta", "Ta", "Ta", "Ta", "Ta", "Ta", "Ta", "Ta", "Ta", "Ta", "Ta", "Ta", "Ta", "Ta", "Ta", "Ta", "Ta", "Ta", "Ta", "Ta", "Ta", "Ta", "Ta", "Te", "Te", "Te", "Te", "Te", "Cd", "Cd", "Te", "Te", "Te", "Cd", "Cd", "Cd", "Te", "Te", "Te", "Cd", "Cd", "Cd", "Te", "Te", "Te", "Cd", "Cd", "Cd", "Te", "Te", "Te", "Cd", "Cd", "Cd", "Te", "Te", "Te", "Cd", "Cd", "Cd", "Te", "Te", "Te", "Cd", "Cd", "Cd", "Te", "Te", "Te", "Cd", "Cd", "Cd", "Te", "Te", "Te", "Cd", "Cd", "Cd", "Cd", "Cd", "Te", "Te", "Cd", "Te", "Cd", "Te", "Cd", "Te", "Cd", "Te", "Te", "Te", "Te", "Ta", "Ta", "Ta", "Ta", "Ta", "Ta", "Ta", "Ta", "Ta", "Ta", "Ta", "Ta", "Ta", "Ta", "Ta", "Ta", "Ta", "Ta", "Ta", "Ta", "Ta", "Ta", "Ta", "Ta", "Ta", "Ta", "Ta", "Ta", "Ta", "Ta", "Ta", "Ta", "Ta", "Ta", "Ta", "Ta", "Ta", "Ta", "Ta", "Ta", "Ta", "Ta", "Ta", "Ta", "Ta", "Ta", "Ta", "Ta"], "cartesian_positions_angstrom": [[-7.062, 7.62, -16.773], [-0.97, 9.761, -16.768], [-4.022, 8.684, -16.694], [1.383, 8.124, -16.709], [3.73, 6.51, -16.697], [-1.718, 7.015, -16.686], [-0.147, 2.684, -16.717], [0.619, 5.41, -16.699], [-2.492, 4.295, -16.717], [-6.319, 10.365, -16.667], [-3.245, 11.431, -16.675], [-4.786, 5.935, -16.682], [-8.486, 7.154, -14.527], [-4.177, 3.656, -14.512], [-5.601, 8.188, -14.398], [-0.186, 7.505, -14.355], [-2.458, 9.195, -14.407], [1.412, 3.312, -14.371], [-1.69, 2.129, -14.422], [-0.954, 4.83, -14.349], [2.195, 5.991, -14.321], [-3.232, 6.428, -14.317], [-4.796, 10.935, -14.271], [-6.352, 5.395, -14.278], [3.922, 6.847, -12.292], [-2.626, 3.932, -12.298], [0.575, 5.476, -12.097], [-5.005, 6.65, -12.111], [-3.025, 10.654, -12.049], [-6.222, 9.62, -11.897], [-1.895, 7.802, -11.923], [-2.444, 1.826, -9.304], [-6.973, 8.533, -9.305], [-2.202, 7.9, -9.111], [0.248, 6.451, -9.057], [-4.78, 6.775, -9.095], [-0.074, 0.42, -9.173], [-4.706, 4.934, -6.967], [-4.569, 11.582, -7.07], [-0.016, 4.796, -6.838], [-2.332, 9.82, -6.993], [-6.865, 9.943, -6.859], [-2.414, 3.248, -6.949], [-2.32, 8.201, -4.639], [-6.959, 8.201, -4.639], [-2.32, 1.64, -4.639], [-4.639, 6.561, -4.639], [-9.278, 6.561, -4.639], [0.0, 6.561, -4.639], [-4.639, 4.92, -2.32], [-4.639, 11.481, -2.32], [0.0, 4.92, -2.32], [-2.32, 9.841, -2.32], [-6.959, 9.841, -2.32], [-2.32, 3.28, -2.32], [-2.32, 8.201, 0.0], [-6.959, 8.201, 0.0], [-2.32, 1.64, 0.0], [-4.639, 6.561, 0.0], [-9.278, 6.561, 0.0], [0.0, 6.561, 0.0], [-4.639, 4.92, 2.32], [-4.639, 11.481, 2.32], [0.0, 4.92, 2.32], [-2.32, 9.841, 2.32], [-6.959, 9.841, 2.32], [-2.32, 3.28, 2.32], [-2.32, 8.201, 4.639], [-6.959, 8.201, 4.639], [-2.32, 1.64, 4.639], [-4.639, 6.561, 4.639], [-9.278, 6.561, 4.639], [0.0, 6.561, 4.639], [-4.736, 4.762, 6.842], [-4.597, 11.642, 7.071], [0.03, 4.919, 6.971], [-2.483, 9.781, 6.98], [-6.864, 9.95, 6.866], [-2.298, 3.332, 6.904], [0.128, 0.448, 9.224], [-4.748, 6.413, 9.055], [2.241, 8.266, 9.2], [-2.455, 8.024, 9.186], [-0.061, 6.54, 9.313], [-6.71, 8.428, 9.241], [-2.237, 2.512, 11.929], [-0.931, 5.037, 11.878], [-3.47, 7.951, 11.942], [-4.657, 5.266, 11.882], [-6.153, 9.414, 11.968], [-3.362, 10.931, 12.016], [2.33, 5.85, 12.106], [0.547, 1.257, 12.318], [-0.461, 8.416, 12.384], [-2.781, 5.141, 14.088], [-1.31, 10.666, 14.195], [0.318, 6.176, 14.231], [-5.066, 6.81, 14.276], [-0.462, 3.455, 14.276], [-4.348, 9.541, 14.348], [3.344, 7.304, 14.358], [-3.557, 12.324, 14.41], [2.62, 4.568, 14.5], [-7.3, 8.46, 14.548], [-2.076, 7.831, 14.557], [1.138, 9.018, 14.556], [-4.34, 4.589, 16.606], [-1.244, 5.706, 16.614], [-2.752, 10.077, 16.67], [1.834, 6.78, 16.689], [-6.635, 6.26, 16.698], [0.299, 1.31, 16.732], [1.063, 4.029, 16.727], [-1.972, 2.973, 16.721], [-3.582, 7.32, 16.726], [-0.466, 8.423, 16.733], [-5.094, 11.72, 16.748], [-5.838, 8.999, 16.773], [-1.235, 10.622, 19.03], [-2.005, 7.873, 19.052], [-2.781, 5.146, 19.009], [-3.543, 12.255, 19.046], [-4.317, 9.534, 19.08], [-5.09, 6.776, 19.023], [3.403, 7.329, 19.067], [2.623, 4.61, 19.063], [-7.418, 8.419, 19.083], [1.082, 8.968, 19.035], [0.305, 6.226, 19.048], [-0.471, 3.515, 19.032], [-2.793, 10.071, 21.418], [-3.546, 7.316, 21.423], [-4.335, 4.598, 21.391], [-5.106, 11.723, 21.438], [-5.857, 8.979, 21.427], [-6.633, 6.246, 21.409], [1.864, 6.794, 21.435], [1.077, 4.072, 21.419], [0.319, 1.32, 21.416], [-0.464, 8.407, 21.411], [-1.248, 5.686, 21.419], [-2.018, 2.963, 21.403]]}}, {"contact_face": "(110)", "contact_strains_percent": [-0.7, -0.7], "area_angstrom2": 60.9, "formula": "Cd21Ta48Te25", "electron_barrier_eV": -0.22, "hole_barrier_eV": 1.46, "interface_energy_J_per_m2": 0.93, "rough_electron_barriers_at_the_semiconductors_upper_and_lower_faces_from_the_field_in_its_middle_eV": [-0.45, 0.0], "k_mesh": [4, 4, 1], "largest_force_eV_per_angstrom": 0.063, "relaxation_settled": true, "thickest_mixed_layer_angstrom": 0.0, "contact_atoms": 48, "contact_atoms_over_3.6_angstrom_from_the_semiconductors": 32, "structure_from_the_learned_potential": {"lattice_angstrom": [[4.639, 6.561, 0.0], [-4.639, 6.561, 0.0], [1.294, -2.676, 40.691]], "species": ["Ta", "Ta", "Ta", "Ta", "Ta", "Ta", "Ta", "Ta", "Ta", "Ta", "Ta", "Ta", "Ta", "Ta", "Ta", "Ta", "Te", "Te", "Te", "Te", "Cd", "Cd", "Te", "Te", "Cd", "Te", "Te", "Cd", "Cd", "Te", "Te", "Cd", "Cd", "Te", "Te", "Cd", "Cd", "Te", "Te", "Cd", "Cd", "Te", "Te", "Cd", "Cd", "Te", "Te", "Cd", "Cd", "Te", "Te", "Cd", "Cd", "Te", "Te", "Cd", "Cd", "Cd", "Cd", "Te", "Te", "Te", "Ta", "Ta", "Ta", "Ta", "Ta", "Ta", "Ta", "Ta", "Ta", "Ta", "Ta", "Ta", "Ta", "Ta", "Ta", "Ta", "Ta", "Ta", "Ta", "Ta", "Ta", "Ta", "Ta", "Ta", "Ta", "Ta", "Ta", "Ta", "Ta", "Ta", "Ta", "Ta"], "cartesian_positions_angstrom": [[1.231, 6.473, -19.351], [1.231, 9.699, -19.311], [-1.1, 11.326, -19.32], [-3.416, 6.445, -19.3], [-1.095, 8.096, -19.249], [-1.096, 4.788, -19.245], [-1.088, 1.532, -19.24], [1.218, 3.134, -19.222], [1.208, 4.902, -17.114], [1.224, 11.323, -17.062], [3.577, 6.347, -17.023], [1.26, 8.056, -16.975], [-3.413, 8.031, -16.934], [-1.101, 6.473, -16.912], [-1.098, 9.757, -16.897], [-1.061, 3.169, -16.805], [1.335, 3.375, -14.852], [3.106, 7.792, -14.749], [-1.923, 4.904, -14.724], [-0.369, 8.087, -14.704], [-0.25, 11.345, -14.45], [2.346, 6.87, -12.008], [-0.097, 11.536, -11.647], [0.056, 5.289, -11.622], [2.155, 3.632, -10.96], [2.34, 8.453, -9.511], [-2.321, 8.115, -9.18], [0.161, 6.648, -9.161], [4.512, 6.695, -9.162], [-0.02, 11.469, -6.978], [0.014, 4.93, -6.935], [-2.338, 9.832, -6.922], [-2.306, 3.302, -6.958], [-2.32, 8.201, -4.639], [2.32, 8.201, -4.639], [-4.639, 6.561, -4.639], [0.0, 6.561, -4.639], [0.0, 11.481, -2.32], [0.0, 4.92, -2.32], [-2.32, 9.841, -2.32], [-2.32, 3.28, -2.32], [-2.32, 8.201, 0.0], [2.32, 8.201, 0.0], [-4.639, 6.561, 0.0], [0.0, 6.561, 0.0], [0.0, 11.481, 2.32], [0.0, 4.92, 2.32], [-2.32, 9.841, 2.32], [-2.32, 3.28, 2.32], [-2.32, 8.201, 4.639], [2.32, 8.201, 4.639], [-4.639, 6.561, 4.639], [0.0, 6.561, 4.639], [0.093, 11.61, 7.021], [-0.039, 4.836, 6.9], [-2.226, 9.899, 6.917], [-2.376, 3.258, 6.862], [-3.969, 6.438, 9.475], [-0.961, 5.402, 9.504], [-1.595, 8.612, 9.596], [2.498, 8.884, 9.746], [2.192, 5.401, 9.894], [-2.136, 6.934, 11.856], [0.182, 2.116, 11.873], [0.241, 8.704, 11.87], [2.517, 3.631, 11.953], [-2.099, 3.913, 11.983], [2.528, 7.119, 11.985], [0.112, 11.916, 12.063], [0.283, 5.421, 12.11], [0.18, 0.501, 14.246], [-2.127, 8.625, 14.264], [0.19, 10.295, 14.274], [0.201, 3.725, 14.276], [2.516, 8.726, 14.282], [0.212, 7.084, 14.285], [2.51, 5.388, 14.298], [-2.123, 5.43, 14.318], [0.2, 5.398, 16.653], [0.194, 8.683, 16.651], [2.513, 3.752, 16.662], [-2.126, 3.761, 16.677], [0.188, 11.969, 16.648], [2.514, 7.048, 16.664], [-2.127, 7.047, 16.668], [0.194, 2.12, 16.653], [0.197, 7.029, 19.022], [0.198, 10.332, 19.021], [2.518, 5.406, 19.022], [-2.125, 5.408, 19.041], [0.196, 0.482, 19.039], [2.517, 8.681, 19.034], [-2.126, 8.67, 19.031], [0.196, 3.763, 19.041]]}, "structure_relaxed_in_r2scan": {"lattice_angstrom": [[4.639, 6.561, 0.0], [-4.639, 6.561, 0.0], [1.31, -2.685, 40.588]], "species": ["Ta", "Ta", "Ta", "Ta", "Ta", "Ta", "Ta", "Ta", "Ta", "Ta", "Ta", "Ta", "Ta", "Ta", "Ta", "Ta", "Te", "Te", "Te", "Te", "Cd", "Cd", "Te", "Te", "Cd", "Te", "Te", "Cd", "Cd", "Te", "Te", "Cd", "Cd", "Te", "Te", "Cd", "Cd", "Te", "Te", "Cd", "Cd", "Te", "Te", "Cd", "Cd", "Te", "Te", "Cd", "Cd", "Te", "Te", "Cd", "Cd", "Te", "Te", "Cd", "Cd", "Cd", "Cd", "Te", "Te", "Te", "Ta", "Ta", "Ta", "Ta", "Ta", "Ta", "Ta", "Ta", "Ta", "Ta", "Ta", "Ta", "Ta", "Ta", "Ta", "Ta", "Ta", "Ta", "Ta", "Ta", "Ta", "Ta", "Ta", "Ta", "Ta", "Ta", "Ta", "Ta", "Ta", "Ta", "Ta", "Ta"], "cartesian_positions_angstrom": [[1.242, 6.466, -19.344], [1.233, 9.708, -19.336], [-1.095, 11.336, -19.32], [-3.414, 6.448, -19.335], [-1.082, 8.083, -19.266], [-1.091, 4.81, -19.261], [-1.081, 1.55, -19.256], [1.224, 3.156, -19.254], [1.209, 4.932, -17.085], [1.222, 11.3, -17.074], [3.585, 6.35, -17.043], [1.285, 8.099, -16.947], [-3.42, 8.009, -16.992], [-1.1, 6.498, -16.916], [-1.108, 9.739, -16.934], [-1.056, 3.196, -16.878], [1.374, 3.331, -14.874], [3.191, 7.817, -14.763], [-1.913, 4.914, -14.749], [-0.335, 8.086, -14.695], [-0.303, 11.391, -14.522], [2.261, 6.785, -12.157], [-0.114, 11.542, -11.641], [0.027, 5.189, -11.565], [2.19, 3.6, -10.923], [2.32, 8.418, -9.506], [-2.326, 8.068, -9.148], [0.169, 6.607, -9.158], [4.482, 6.653, -9.205], [-0.021, 11.473, -6.966], [-0.003, 4.909, -6.909], [-2.338, 9.832, -6.942], [-2.326, 3.263, -7.012], [-2.32, 8.201, -4.639], [2.32, 8.201, -4.639], [-4.639, 6.561, -4.639], [0.0, 6.561, -4.639], [0.0, 11.481, -2.32], [0.0, 4.92, -2.32], [-2.32, 9.841, -2.32], [-2.32, 3.28, -2.32], [-2.32, 8.201, 0.0], [2.32, 8.201, 0.0], [-4.639, 6.561, 0.0], [0.0, 6.561, 0.0], [0.0, 11.481, 2.32], [0.0, 4.92, 2.32], [-2.32, 9.841, 2.32], [-2.32, 3.28, 2.32], [-2.32, 8.201, 4.639], [2.32, 8.201, 4.639], [-4.639, 6.561, 4.639], [0.0, 6.561, 4.639], [0.037, 11.654, 7.052], [-0.09, 4.854, 6.888], [-2.276, 9.929, 6.946], [-2.438, 3.314, 6.86], [-4.036, 6.492, 9.569], [-1.041, 5.448, 9.523], [-1.628, 8.604, 9.591], [2.467, 8.871, 9.711], [2.117, 5.373, 9.88], [-2.114, 6.953, 11.898], [0.205, 2.129, 11.9], [0.266, 8.688, 11.87], [2.56, 3.654, 11.961], [-2.069, 3.92, 11.942], [2.565, 7.097, 11.953], [0.171, 11.908, 12.148], [0.278, 5.423, 12.114], [0.227, 0.485, 14.269], [-2.088, 8.645, 14.265], [0.227, 10.287, 14.309], [0.238, 3.74, 14.304], [2.562, 8.697, 14.266], [0.246, 7.067, 14.298], [2.547, 5.396, 14.315], [-2.089, 5.407, 14.312], [0.236, 5.398, 16.596], [0.233, 8.674, 16.593], [2.542, 3.735, 16.638], [-2.099, 3.762, 16.637], [0.212, 11.965, 16.601], [2.547, 7.049, 16.642], [-2.096, 7.038, 16.656], [0.225, 2.118, 16.615], [0.216, 7.033, 18.942], [0.219, 10.321, 18.943], [2.55, 5.402, 18.976], [-2.098, 5.398, 18.965], [0.233, 0.479, 18.95], [2.546, 8.671, 18.971], [-2.108, 8.684, 18.972], [0.21, 3.768, 18.979]]}}, {"contact_face": "(100)", "contact_strains_percent": [-0.7, -6.4], "area_angstrom2": 60.9, "formula": "Cd19Ta48Te25", "electron_barrier_eV": -0.02, "hole_barrier_eV": 1.26, "interface_energy_J_per_m2": 1.02, "rough_electron_barriers_at_the_semiconductors_upper_and_lower_faces_from_the_field_in_its_middle_eV": [-0.08, 0.05], "depth_of_the_deepest_atom_whose_bonding_differs_from_the_bulks_angstrom": 5.0, "k_mesh": [4, 4, 1], "largest_force_eV_per_angstrom": 0.092, "relaxation_settled": true, "thickest_mixed_layer_angstrom": 0.0, "contact_atoms": 48, "contact_atoms_over_3.6_angstrom_from_the_semiconductors": 31, "structure_from_the_learned_potential": {"lattice_angstrom": [[0.0, 6.561, 0.0], [-9.278, 0.0, 0.0], [-4.085, -0.723, 40.082]], "species": ["Ta", "Ta", "Ta", "Ta", "Ta", "Ta", "Ta", "Ta", "Ta", "Ta", "Ta", "Ta", "Te", "Te", "Te", "Te", "Cd", "Cd", "Te", "Te", "Te", "Cd", "Cd", "Te", "Te", "Cd", "Cd", "Te", "Te", "Cd", "Cd", "Te", "Te", "Cd", "Cd", "Te", "Te", "Cd", "Cd", "Te", "Te", "Cd", "Cd", "Te", "Te", "Cd", "Cd", "Te", "Te", "Cd", "Cd", "Cd", "Te", "Te", "Te", "Te", "Ta", "Ta", "Ta", "Ta", "Ta", "Ta", "Ta", "Ta", "Ta", "Ta", "Ta", "Ta", "Ta", "Ta", "Ta", "Ta", "Ta", "Ta", "Ta", "Ta", "Ta", "Ta", "Ta", "Ta", "Ta", "Ta", "Ta", "Ta", "Ta", "Ta", "Ta", "Ta", "Ta", "Ta", "Ta", "Ta"], "cartesian_positions_angstrom": [[-9.28, 1.381, -18.095], [-6.176, 4.654, -17.787], [-9.278, 4.667, -17.922], [-6.169, 1.372, -17.811], [-3.106, 4.654, -17.785], [-3.113, 1.369, -17.804], [-1.434, 2.939, -16.305], [-1.413, 6.413, -16.272], [-7.844, 2.934, -16.301], [-7.854, 6.421, -16.269], [-4.644, 6.356, -16.013], [-4.641, 2.903, -15.997], [-2.803, 4.641, -14.561], [-6.476, 4.636, -14.558], [-9.285, 1.48, -14.252], [-4.644, 1.265, -13.517], [-2.107, 0.511, -12.136], [-7.181, 0.519, -12.141], [-0.001, 5.203, -11.551], [-6.98, 1.771, -9.445], [-2.289, 1.766, -9.441], [0.008, 0.067, -9.094], [-4.637, 0.473, -8.708], [-4.636, 4.884, -6.943], [0.004, 4.897, -6.904], [-2.286, 3.268, -6.97], [-6.981, 3.268, -6.968], [-2.32, 1.64, -4.639], [-6.959, 1.64, -4.639], [0.0, 0.0, -4.639], [-4.639, 0.0, -4.639], [0.0, 4.92, -2.32], [-4.639, 4.92, -2.32], [-6.959, 3.28, -2.32], [-2.32, 3.28, -2.32], [-6.959, 1.64, 0.0], [-2.32, 1.64, 0.0], [-4.639, 0.0, 0.0], [0.0, 0.0, 0.0], [-4.639, 4.92, 2.32], [0.0, 4.92, 2.32], [-2.32, 3.28, 2.32], [-6.959, 3.28, 2.32], [-2.32, 1.64, 4.639], [-6.959, 1.64, 4.639], [0.0, 0.0, 4.639], [-4.639, 0.0, 4.639], [-0.067, 4.984, 7.028], [-4.63, 5.048, 6.999], [-6.947, 3.614, 6.572], [-2.435, 3.305, 6.898], [-8.744, 5.57, 9.746], [-8.388, 2.236, 9.726], [-2.888, 2.301, 9.784], [-5.782, 5.562, 10.295], [-2.412, 5.583, 10.283], [-0.928, 3.683, 11.772], [-0.923, 0.878, 11.794], [-4.069, 3.866, 11.85], [-4.086, 0.712, 11.848], [-7.309, 3.812, 11.908], [-7.296, 0.731, 11.93], [-2.495, 5.569, 13.45], [-5.659, 5.564, 13.5], [-8.768, 5.558, 13.537], [-5.645, 2.284, 13.535], [-2.544, 2.284, 13.598], [-8.727, 2.281, 13.709], [-7.172, 3.943, 15.272], [-4.089, 3.952, 15.224], [-1.019, 3.94, 15.281], [-7.17, 0.62, 15.273], [-4.09, 0.623, 15.231], [-1.019, 0.628, 15.281], [-8.726, 2.287, 17.025], [-5.632, 2.29, 17.009], [-2.547, 2.29, 17.006], [-8.73, 5.563, 17.018], [-5.633, 5.566, 16.995], [-2.542, 5.567, 17.0], [-0.978, 0.646, 18.742], [-7.195, 0.645, 18.74], [-4.087, 0.65, 18.722], [-0.983, 3.931, 18.752], [-7.191, 3.93, 18.753], [-4.087, 3.934, 18.72], [-2.5, 5.564, 20.465], [-8.725, 5.546, 20.539], [-5.672, 5.563, 20.466], [-2.498, 2.306, 20.466], [-8.724, 2.304, 20.53], [-5.676, 2.304, 20.469]]}, "structure_relaxed_in_r2scan": {"lattice_angstrom": [[0.0, 6.561, 0.0], [-9.278, 0.0, 0.0], [-4.103, -0.712, 40.135]], "species": ["Ta", "Ta", "Ta", "Ta", "Ta", "Ta", "Ta", "Ta", "Ta", "Ta", "Ta", "Ta", "Te", "Te", "Te", "Te", "Cd", "Cd", "Te", "Te", "Te", "Cd", "Cd", "Te", "Te", "Cd", "Cd", "Te", "Te", "Cd", "Cd", "Te", "Te", "Cd", "Cd", "Te", "Te", "Cd", "Cd", "Te", "Te", "Cd", "Cd", "Te", "Te", "Cd", "Cd", "Te", "Te", "Cd", "Cd", "Cd", "Te", "Te", "Te", "Te", "Ta", "Ta", "Ta", "Ta", "Ta", "Ta", "Ta", "Ta", "Ta", "Ta", "Ta", "Ta", "Ta", "Ta", "Ta", "Ta", "Ta", "Ta", "Ta", "Ta", "Ta", "Ta", "Ta", "Ta", "Ta", "Ta", "Ta", "Ta", "Ta", "Ta", "Ta", "Ta", "Ta", "Ta", "Ta", "Ta"], "cartesian_positions_angstrom": [[-9.28, 1.375, -18.097], [-6.181, 4.642, -17.806], [-9.285, 4.668, -17.95], [-6.182, 1.358, -17.878], [-3.094, 4.643, -17.82], [-3.1, 1.354, -17.896], [-1.438, 2.911, -16.294], [-1.412, 6.447, -16.239], [-7.866, 2.921, -16.302], [-7.875, 6.436, -16.248], [-4.631, 6.402, -16.065], [-4.63, 2.862, -16.07], [-2.817, 4.626, -14.558], [-6.459, 4.621, -14.574], [-9.279, 1.536, -14.132], [-4.639, 1.252, -13.479], [-2.119, 0.404, -12.255], [-7.156, 0.411, -12.255], [0.006, 5.193, -11.509], [-6.987, 1.764, -9.428], [-2.288, 1.762, -9.43], [0.002, 0.07, -9.093], [-4.638, 0.482, -8.718], [-4.638, 4.889, -6.94], [0.0, 4.89, -6.889], [-2.296, 3.258, -7.004], [-6.981, 3.259, -7.003], [-2.32, 1.64, -4.639], [-6.959, 1.64, -4.639], [0.0, 0.0, -4.639], [-4.639, 0.0, -4.639], [0.0, 4.92, -2.32], [-4.639, 4.92, -2.32], [-6.959, 3.28, -2.32], [-2.32, 3.28, -2.32], [-6.959, 1.64, 0.0], [-2.32, 1.64, 0.0], [-4.639, 0.0, 0.0], [0.0, 0.0, 0.0], [-4.639, 4.92, 2.32], [0.0, 4.92, 2.32], [-2.32, 3.28, 2.32], [-6.959, 3.28, 2.32], [-2.32, 1.64, 4.639], [-6.959, 1.64, 4.639], [0.0, 0.0, 4.639], [-4.639, 0.0, 4.639], [-0.029, 5.045, 7.063], [-4.609, 5.032, 6.958], [-6.957, 3.652, 6.556], [-2.364, 3.354, 6.91], [-8.731, 5.575, 9.919], [-8.405, 2.265, 9.732], [-2.81, 2.313, 9.807], [-5.776, 5.58, 10.267], [-2.437, 5.588, 10.187], [-0.976, 3.73, 11.776], [-0.969, 0.853, 11.779], [-4.081, 3.848, 11.851], [-4.082, 0.741, 11.852], [-7.258, 3.786, 11.928], [-7.264, 0.777, 11.944], [-2.519, 5.575, 13.448], [-5.671, 5.57, 13.501], [-8.768, 5.567, 13.504], [-5.637, 2.288, 13.593], [-2.563, 2.292, 13.614], [-8.752, 2.288, 13.687], [-7.182, 3.952, 15.282], [-4.096, 3.971, 15.26], [-1.019, 3.958, 15.301], [-7.182, 0.626, 15.28], [-4.095, 0.611, 15.252], [-1.021, 0.624, 15.299], [-8.73, 2.286, 17.038], [-5.628, 2.288, 17.025], [-2.558, 2.292, 17.013], [-8.73, 5.57, 17.042], [-5.647, 5.574, 17.021], [-2.544, 5.572, 17.023], [-0.987, 0.655, 18.773], [-7.21, 0.651, 18.777], [-4.089, 0.655, 18.742], [-0.991, 3.926, 18.765], [-7.203, 3.927, 18.766], [-4.093, 3.938, 18.735], [-2.52, 5.552, 20.492], [-8.742, 5.53, 20.577], [-5.678, 5.551, 20.477], [-2.514, 2.323, 20.503], [-8.745, 2.315, 20.576], [-5.688, 2.321, 20.487]]}}], "notes_on_the_results": {"notes": ["in cells 1, 2 and 3 the two interfaces together are rich in the semiconductor's anions, as the search could choose among a face's endings and add atoms; a real contact with fewer to draw on could have another barrier", "the chemical potentials given are in the middle of the range that the two crystals allow; the search could add or remove atoms at those, as if from a reservoir, and the interface energy includes what that gained; had the two crystals been their only source, with pure elements left over, the same cells would give about 1.3 J/m², or less if those elements reacted in turn", "at electron barriers under 0.12 eV the Fermi level is inside r²SCAN's own conduction band, whose electrons may hold the barrier up", "the calculated gap is 0.2 to 0.4 eV narrower than the measured one"]}, "run_times": ["structure search with the learned potential PET-MAD, 4 runs (92 to 142 atoms): 487 to 807 s each on 16 vCPUs (AMD EPYC).", "r²SCAN relaxation in our DFT code, 3 runs (92 to 142 atoms): 202 to 279 s each on 16 vCPUs (AMD EPYC).", "r²SCAN single point in our DFT code (142 atoms): 277 s on 60 vCPUs (AMD EPYC).", "r²SCAN single point in our DFT code, 2 runs (92 to 94 atoms): 146 to 218 s each on 16 vCPUs (AMD EPYC)."]}